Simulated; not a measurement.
{"formula": "Sr6Pd5O15", "space_group": "C2", "property": "point defect", "of": {"defect": "Cl on O's site", "site": ["O", "4c", 0.1395, 0.8477, 0.8505]}, "method": {"name": "DD-RSH-CAM supercell at one k-point, with the atoms held where r²SCAN left them after a search in PBEsol, and corrected for its size", "program": "VASP 6.6.1, with our DFT code for the band gap and the permittivities, and pydefect 0.10.1 for the correction", "known_error": "Seventeen donors' levels were 0.19 eV from measured ones on average, but the six deeper than 0.1 eV were 0.4 off and the worst 1.7."}, "notes": ["This method has missed carriers that trap themselves on low-spin Co in its oxides, so it may miss one on Pd here, and a level near a band edge may in truth be deeper.", "Each charge's spin was chosen at a k-point that splits degenerate levels, and in PBEsol unless another came close there, so a higher one may be the true one. Only the nearest neighbours are listed, so longer bonds may be left out.", "The remaining notes are on the crystal's structure and ground state.", "In our tests on compounds of Rh, Ir, Pd, Pt or Au with oxygen or a halogen, the gap in r²SCAN was typically 30 to 50% narrower than HSE06's, which may itself be too wide."], "caution": "Some of these results are doubtful; see the notes after them.", "structure": {"cell": {"a": 10.645, "b": 9.627, "c": 7.097, "beta": 98.26}, "sites": [["Sr", "2a", 0, 0, 0], ["Sr", "2b", 0, 0.8209, 0.5], ["Sr", "4c", 0.1719, 0.3314, 0.8392], ["Sr", "4c", 0.1874, 0.4801, 0.3458], ["Pd", "2a", 0, 0.5992, 0], ["Pd", "4c", 0.0963, 0.1616, 0.403], ["Pd", "4c", 0.2065, 0.6687, 0.7898], ["O", "2b", 0, 0.3206, 0.5], ["O", "4c", 0.0328, 0.5903, 0.7254], ["O", "4c", 0.0791, 0.0869, 0.6609], ["O", "4c", 0.1119, 0.2435, 0.1483], ["O", "4c", 0.1395, 0.8477, 0.8505], ["O", "4c", 0.1875, 0.9988, 0.3027], ["O", "4c", 0.1918, 0.5991, 0.0462], ["O", "4c", 0.2275, 0.7345, 0.5205]], "relaxed_in": "r²SCAN", "starting_structure": "a guess, made by putting other elements into another crystal's structure, and relaxing or resizing it with learned potentials"}, "values": {"host_band_gap_eV": 3.74, "stable_charges": null, "transition_levels": [{"charges": "+1/0", "above_valence_band_eV": 1.83, "below_conduction_band_eV": 1.91}, {"charges": "0/-1", "above_valence_band_eV": null, "below_conduction_band_eV": null}]}, "ground_state": {"method": "r²SCAN", "program": "our DFT code", "energy_above_hull_meV_per_atom": 10, "magnetic_order": "none"}, "notes_on_the_results": {"notes": ["Charges from +1 to −3 were calculated, in a supercell of 52 atoms whose images lie 9.5 Å apart. There, at one mean-value k-point, away from Γ, VASP relaxed 24 defect structures with PBEsol, and then, with r²SCAN, the best at each charge that the defect held. A relaxation stops, often at its first step in the second functional, once it is predicted to gain under 4 meV more in the first or 8 meV in the second, and that gain is counted. One that runs out of steps may have up to 50 meV left. The size correction (after Kumagai and Oba) uses a static permittivity of 15 to 20 by axis. Of three sites it is on the one that is lowest at a charge of +1, by 0.95 and 1.28 eV in PBEsol. Its other charges were started only there, and on another site its levels may differ. Of the eight sites that O has, only three were calculated.", "VASP then ran DD-RSH-CAM on five of the defect's structures and on the perfect cell, with the atoms held. Those are the states that were stable in r²SCAN or might become so, and the hybrid hasn't tested any other charge. The valence-band top is the perfect cell's highest level, moved by r²SCAN's step from its k-point to the true top, and the gap of 3.7 eV is DD-RSH-CAM's by our DFT code. DD-RSH-CAM's share of exact exchange falls from 100% at short range to 18% at long range, which is the inverse of the crystal's electronic permittivity, and is half way between at 0.3 Å. Where a band edge is made of d levels whose shell isn't full, DD-RSH-CAM's gap can be far too wide: by 1 to 3 eV in the monoxides from MnO to NiO (Liu et al., 2020, J. Phys.: Condens. Matter 32, 015502). In our tests it is 0.7 eV too wide in TiO₂, whose shell is empty, and in LiCoO₂, whose cobalt has no moment, it is 6.5 eV where HSE06 gives 4.2.", "The study in r²SCAN has these doubts. At a charge of −3 the last electron lies on the host, is repelled by the defect, and is bound by less than the conduction-band bottom moves from r²SCAN to HSE06, so that charge isn't counted. At a charge of −1, but for the move of the conduction-band bottom to HSE06's, electrons are bound hardly more deeply than in the perfect crystal, if at all, and may lie on the host. So that charge isn't counted. A charge more negative than −1 would be unusual for this defect, and isn't counted. Its last electrons may be trapped on the host's atoms beside it. Whether a charge more negative than 0 is stable isn't known, since that turns on an energy that this method can't give. The hybrid ran only on its structures, so a level beside a charge of −1 and −2 isn't settled here either.", "As the Fermi level rises through the gap, the defect's charge seems to go from +1 to 0, then −1, then −2, then −3. (+1/0) lies 1.83 eV above the valence-band top and 1.91 eV below the conduction-band bottom. (0/−1) isn't settled, and came out 2.19 eV above the valence-band top and 1.55 eV below the conduction-band bottom. (−1/−2) isn't settled, and came out 2.20 eV above the valence-band top and 1.54 eV below the conduction-band bottom. (−2/−3) isn't settled, and came out 3.31 eV above the valence-band top and 0.43 eV below the conduction-band bottom.", "Counting from the valence-band top, the study from r²SCAN's energies, in HSE06's gap of 2.5 eV, has (+1/0) at 1.45 eV; (0/−1) at 1.83 eV; (−1/−2) at 1.86 eV; (−2/−3) at 2.47 eV. That puts (+1/0) 1.10 eV, (0/−1) 0.72 eV, (−1/−2) 0.69 eV and (−2/−3) 0.08 eV below HSE06's conduction-band bottom. Not all of that study's levels are settled.", "At a charge of +1, it has 1 Pd at 2.27 Å and 1 Sr at 2.70 Å, where O had 1 Pd at 1.94 Å and 1 Sr at 2.44 Å, and lies 0.4 Å off the site. At a charge of 0, with one unpaired electron and 61% of the atoms' spin on one Pd, it has 1 Pd at 2.40 Å, 1 Sr at 2.63 Å and 1 O at 2.74 Å, where O had 1 Pd at 1.94 Å, 1 Sr at 2.44 Å and 1 O at 2.70 Å, and lies 0.4 Å off the site. At a charge of −1, with two unpaired electrons and 57% of the atoms' spin on two Pd, it has 1 Pd at 2.40 Å, 1 Sr at 2.64 Å and 1 O at 2.73 Å, where O had 1 Pd at 1.94 Å, 1 Sr at 2.44 Å and 1 O at 2.70 Å, and lies 0.4 Å off the site. At a charge of −2, with three unpaired electrons and 53% of the atoms' spin on three Pd, it has 1 Pd at 2.41 Å, 1 Sr at 2.65 Å and 1 O at 2.76 Å, where O had 1 Pd at 1.94 Å, 1 Sr at 2.44 Å and 1 O at 2.70 Å, and lies 0.5 Å off the site. At a charge of −3, with two unpaired electrons and 74% of the atoms' spin on two Pd and two O, it has 1 Pd at 2.53 Å, 2 Sr at 2.66 to 2.89 Å and 3 O at 2.78 to 3.05 Å, where O had 1 Pd at 1.94 Å, 2 Sr at 2.44 to 2.76 Å and 2 O at 2.70 to 3.04 Å, and lies 0.5 Å off the site.", "At a charge of −3, DD-RSH-CAM leaves a force of 1.1 eV/Å, net of any in the perfect cell, on an atom, so that state might gain up to some tenths of an eV by relaxing.", "In r²SCAN another spin lay about as low at a charge of −3. The hybrid wasn't run with that spin, so such a charge may be more stable than it seems here."]}, "run_times": {"this_property": ["Our DFT code, r²SCAN DFPT permittivity and Born charges with their ground state (26 atoms, 75 k-points, further k-points of its own for the field's response): 41 s on 16 vCPUs (AMD EPYC).", "Our DFT code, RPA@r²SCAN dielectric matrix at one q-point with its ground state (26 atoms, 2 k-points, 1,501 empty bands, 150 eV screening cutoff): 36 s on 16 vCPUs (AMD EPYC).", "Our DFT code, DD-RSH-CAM single point (26 atoms, 50 k-points): 8.8 min on 16 vCPUs (Intel Xeon).", "Our DFT code, DD-RSH-CAM's screened stand-in single point with band energies (26 atoms, 50 k-points, bands at 1 k-point): 8.2 min on 16 vCPUs (Intel Xeon).", "Our DFT code, r²SCAN single point (26 atoms, 30 k-points): 36 s on 4 vCPUs (Intel Xeon).", "Our DFT code, HSE06 single point with band energies (26 atoms, 50 k-points, bands at 1 k-point): 5.1 min on 16 vCPUs (Intel Xeon).", "Our DFT code, r²SCAN single point with band energies (26 atoms, 54 k-points, bands at 4 k-points): 18 s on 16 vCPUs (Intel Xeon).", "Our DFT code, r²SCAN DFPT Γ-point phonons, permittivity and Born charges with their ground state (26 atoms, 75 k-points, further k-points of its own for the field's response): 4.2 min on 16 vCPUs (Intel Xeon).", "pydefect, finite-size charge corrections, 30 runs: 2 to 4 s each on 4 vCPUs, summing to 72 s.", "Its runs, timed or not, include those on the perfect crystal, and the semilocal search for the defect's structures."]}}